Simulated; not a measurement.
{"formula": "Ba3Bi2PuO9", "space_group": "P-3m1", "property": "effective masses", "method": {"name": "r²SCAN without spin–orbit coupling or phonons, as the bare bands' conductivity masses, averaged over each edge's carriers at 300 K", "program": "The DFT code and BoltzTraP2 26.3.1", "known_error": "We have no test on magnets or on bands as narrow as its electrons', whose masses depend strongly on the functional, and whose real carriers often hop as small polarons."}, "notes": ["A carrier's mass is the harmonic mean over directions.", "The distance to the next band is the least at one k-point, among the states within 0.1 eV of the edge.", "The masses are averaged over magnetic domains.", "The moments are held in their order, which a real crystal may have lost at 300 K. Another order, even of nearly the same energy, can halve or double a heavy mass.", "In reality an actinide's 5f bands are much changed by spin–orbit coupling and by correlation, which are left out, so the figures for any edge that is made of them are only a rough guide.", "The remaining notes are on the crystal's structure and ground state.", "A partly filled 5f shell has several states in r²SCAN, and a calculation can end in one that is up to 0.1 eV per atom above the lowest, with another gap and another ranking of the magnetic orders.", "r²SCAN puts the filled 5f levels of plutonium too high and the empty ones too low, so the real gap may be much wider than r²SCAN's, as it was by 1.5 to 2 eV in our tests of three dioxides.", "The ground state's two gaps alone don't show whether spin–orbit coupling has inverted the bands.", "r²SCAN can choose the wrong magnetic order, or give one to a crystal that really has none."], "caution": "Some of these results are doubtful; see the notes after them.", "structure": {"cell": {"a": 6.265, "c": 7.643}, "sites": [["Ba", "1a", 0, 0, 0], ["Ba", "2d", "1/3", "2/3", 0.3183], ["Bi", "2d", "1/3", "2/3", 0.8337], ["Pu", "1b", 0, 0, 0.5], ["O", "3e", 0.5, 0, 0], ["O", "6i", 0.154, 0.846, 0.6601]], "relaxed_in": "r²SCAN", "starting_structure": "a calculated one from the Alexandria database"}, "values": {"electron_mass_mₑ": 18, "electron_masses_by_direction_mₑ": {"in the ab plane": 27, "along c": 11}, "electron_density_of_states_mass_mₑ": 12, "effective_density_of_conduction_states_at_300_K_per_cm3": 1e+21, "distance_to_the_next_conduction_band_of_its_spin_eV": 0.0, "hole_mass_mₑ": 0.93, "hole_masses_by_direction_mₑ": {"in the ab plane": 0.69, "along c": 3.1}, "hole_density_of_states_mass_mₑ": 1.3, "effective_density_of_valence_states_at_300_K_per_cm3": 3.9e+19, "distance_to_the_next_valence_band_of_its_spin_eV": 0.67}, "ground_state": {"method": "r²SCAN", "program": "dft", "energy_above_hull_meV_per_atom": 56, "magnetic_order": "antiferromagnetic"}, "notes_on_the_results": {"notes": ["The gap of these bands, 0.20 eV, is well under HSE06's, 0.86, so their edges may be other states than the real ones, or have other shapes.", "The magnetic cell is twice as large as the crystal's primitive cell. That folds the bands, so the next band can be the same one, brought from another wavevector.", "A check of the slopes at some points suggests that the interpolation makes the electrons about 8% too heavy.", "The remaining notes are on the crystal's structure and ground state.", "The ground state's moments on plutonium are the spins alone, without the orbital moments that spin–orbit coupling brings. The real moments on plutonium, and their order, may be quite different, or they may vanish."]}, "run_times": {"this_property": ["r²SCAN single point with band energies, 6 runs (30 atoms, 72 k-points, spin-polarised): from 88 s (bands at 35 k-points) to 7.3 min (bands at 320 k-points) on 16 vCPUs (Intel Xeon), summing to 26 min.", "BoltzTraP2, band interpolation and Boltzmann transport (30 atoms, 10 bands, 652 irreducible k-points): 15 s on 4 vCPUs (Intel Xeon).", "Together these used 7.0 vCPU-hours."]}}